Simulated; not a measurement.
{"material": "amorphous Hf₄₁Al₂₄Zr₂₄Si₁₁ oxide", "family": "amorphous high-κ oxides", "design": {"base": "Hf", "second": "Al", "second_percent": 24, "third": "Si", "third_percent": 11, "fourth": "Zr", "fourth_percent": 24, "nitrogen": 0}, "nominal_atomic_percent": {"Al": 8.33, "Hf": 14.24, "O": 65.28, "Si": 3.82, "Zr": 8.33}, "method": "One cell of this glass, which learned potentials quenched from the melt and DFT then relaxed. One cell's values scatter about the glass's. Springs kept the hot anions from pairing. So fast a quench leaves more disorder than a real glass has, and the composition may really crystallise or unmix. VASP then calculated the cells in r²SCAN+rVV10 at one k-point, without spin. A cell counts as relaxed if no force is over 0.15 eV/Å. A learned potential proposes how the ions follow a strain or a field, and directions in which it slides are pinned. That can leave one cell's modulus a fifth too high. The moduli are Voigt's averages, an upper bound. Neighbours are counted within 1.32 times the cation's usual distance to its three nearest anions, and their means are over the cations. The mean bond length averages each kind of bond's median. The formation energy is from the elements' crystals and molecules, whose runs had their own cutoff and k-meshes, with no correction. The electrons' responses are plain r²SCAN's. The spectrum is of independent electrons on a finer mesh, with the empty bands raised by HSE06's shift. Tauc's line is fitted where α is 30,000 to 200,000 per cm, and no gap is given where it ends well below the cells' lowest transitions. The index is at 633 nm, from ε∞ in a finite field, with that spectrum's dispersion.", "check_against_measurements": {"summary": "Against measurements on dense films and bulk glasses of oxides and oxynitrides, this method's mean error, and its root-mean-square error in a change, were: density 1% low and 5% (45 cases); Young's modulus 18% low and 21% (29 cases); index 1% high and 3% (34 cases); dielectric constant κ 3% low and 37% (76 cases); Tauc gap 13% low and 23% (31 cases, and 1 with no value). Over amorphous materials of all sorts, they were 1% high and 2% for 50 bond lengths, and 1% high and 13% for 53 coordination numbers. No formation energy or thermal conductivity was compared.", "properties": {"density": {"bar": "met", "least_change_taken_as_resolved": "12%"}, "Young's modulus": {"bar": "missed, with an error in a change of 21% (23% among films), against a bar of 11% and 64% for predicting no change", "least_change_taken_as_resolved": "26%"}, "refractive index": {"bar": "missed, with an error in a change of 4.1% among films, against a bar of 3.5% and 19% for predicting no change", "least_change_taken_as_resolved": "7%"}, "dielectric constant κ": {"bar": "missed, with an error in a change of 37% (45% among films), against a bar of 15% and 90% for predicting no change", "least_change_taken_as_resolved": "57%"}, "Tauc gap": {"bar": "missed, with an error in a change of 23%, against a bar of 9% and 39% for predicting no change", "least_change_taken_as_resolved": "26%"}, "mean bond length": {"bar": "missed, with an error in a change of 2.7% among films, against a bar of 2% and 22% for predicting no change", "least_change_taken_as_resolved": "4%"}, "mean coordination number": {"bar": "missed, with an error in a change of 13% (15% among films), against a bar of 10% and 69% for predicting no change", "least_change_taken_as_resolved": "17%"}}}, "atoms_in_the_cell": {"Al": 8, "Hf": 14, "O": 64, "Si": 3, "Zr": 9}, "density_g_per_cm3": 6.35, "youngs_modulus_gpa": 138.396, "mean_coordination": 5.735, "mean_bond_length_angstrom": 2.033, "formation_energy_ev_per_atom": -3.51, "static_dielectric_constant": 14.623, "refractive_index": 1.965, "tauc_gap_ev": 5.425, "bulk_modulus_gpa": 110.835, "shear_modulus_gpa": 53.563, "electronic_dielectric_constant": 3.76, "hse06_gap_between_levels_at_gamma_ev": 5.144, "failures": [], "structure_from_the_learned_potential": {"cubic_cell_side_angstrom": 10.687, "positions_angstrom": {"Al": [[9.531, 4.276, 0.219], [1.824, 5.608, 10.63], [1.495, 8.618, 0.57], [7.373, 6.576, 1.002], [5.601, 4.891, 7.693], [2.165, 7.208, 5.41], [9.096, 9.131, 5.281], [0.51, 4.704, 2.777]], "Hf": [[8.046, 0.119, 7.285], [8.203, 8.78, 9.798], [0.4, 0.035, 8.111], [7.016, 3.479, 5.186], [3.819, 4.056, 5.155], [3.811, 5.142, 2.26], [7.909, 1.4, 10.396], [5.394, 1.917, 7.355], [9.451, 7.872, 2.73], [1.02, 10.302, 3.135], [2.837, 10.097, 5.712], [9.769, 5.584, 5.299], [3.183, 10.497, 9.393], [0.383, 2.415, 5.704]], "O": [[3.429, 6.328, 0.556], [8.164, 5.215, 0.382], [9.055, 7.451, 4.913], [4.312, 8.791, 9.237], [2.326, 2.955, 6.046], [4.855, 10.633, 6.429], [5.646, 5.053, 5.852], [2.238, 9.849, 7.704], [5.77, 5.495, 1.175], [5.494, 4.704, 9.53], [9.642, 7.871, 8.814], [6.698, 2.804, 0.441], [7.436, 7.16, 2.699], [10.022, 3.724, 1.845], [7.529, 9.977, 5.293], [0.09, 5.095, 10.022], [9.134, 2.937, 9.785], [2.446, 4.905, 9.115], [6.836, 1.253, 8.627], [5.1, 2.321, 5.202], [7.047, 9.176, 8.062], [10.473, 6.242, 3.211], [7.92, 5.116, 4.394], [4.181, 0.446, 0.436], [4.279, 3.717, 7.342], [2.768, 0.572, 3.961], [3.046, 3.376, 3.311], [7.395, 2.073, 3.709], [0.778, 6.613, 6.386], [9.24, 5.531, 7.366], [5.45, 0.72, 2.5], [1.77, 4.973, 1.633], [0.296, 8.89, 1.791], [3.443, 8.126, 6.254], [0.347, 4.11, 4.414], [4.256, 3.498, 0.995], [1.361, 1.563, 8.923], [3.853, 1.53, 8.545], [1.334, 7.262, 10.144], [2.734, 8.939, 1.991], [4.594, 9.469, 4.058], [6.85, 10.378, 0.25], [6.667, 7.47, 10.293], [4.458, 7.041, 3.068], [9.685, 1.536, 7.298], [8.783, 7.892, 0.815], [6.249, 7.653, 5.631], [9.065, 3.399, 5.706], [10.649, 1.37, 3.929], [1.639, 0.994, 1.738], [1.673, 8.807, 4.588], [5.252, 8.926, 1.544], [5.281, 4.557, 3.598], [7.091, 1.495, 6.145], [8.992, 1.004, 1.352], [2.839, 5.751, 4.658], [9.753, 9.636, 3.74], [1.15, 0.585, 6.167], [9.713, 9.689, 6.795], [0.414, 3.715, 7.445], [5.151, 6.592, 7.965], [6.939, 3.673, 7.417], [1.429, 9.938, 10.11], [9.091, 10.604, 9.274]], "Si": [[5.682, 4.043, 0.327], [4.166, 8.608, 2.731], [5.503, 10.475, 1.13]], "Zr": [[2.338, 3.173, 8.158], [6.014, 0.43, 4.542], [0.167, 6.446, 8.419], [5.296, 8.434, 7.096], [4.824, 6.901, 9.952], [9.193, 2.129, 2.841], [9.077, 3.526, 7.829], [6.25, 6.376, 4.165], [3.352, 1.677, 2.265]]}}, "structure_relaxed_by_dft": {"cubic_cell_side_angstrom": 10.669, "positions_angstrom": {"Al": [[9.518, 4.27, 0.218], [1.827, 5.599, 10.624], [1.499, 8.604, 0.574], [7.363, 6.577, 0.997], [5.577, 4.901, 7.684], [2.163, 7.196, 5.365], [9.065, 9.103, 5.268], [0.522, 4.681, 2.785]], "Hf": [[8.037, 0.133, 7.261], [8.202, 8.752, 9.763], [0.385, 10.667, 8.109], [6.99, 3.483, 5.169], [3.8, 4.042, 5.156], [3.807, 5.135, 2.277], [7.915, 1.391, 10.381], [5.382, 1.93, 7.353], [9.441, 7.846, 2.727], [0.992, 10.296, 3.129], [2.828, 10.076, 5.691], [9.762, 5.565, 5.291], [3.146, 10.502, 9.374], [0.375, 2.383, 5.709]], "O": [[3.421, 6.317, 0.577], [8.145, 5.207, 0.366], [9.034, 7.426, 4.902], [4.306, 8.802, 9.225], [2.319, 2.926, 6.049], [4.833, 10.62, 6.428], [5.619, 5.062, 5.842], [2.243, 9.82, 7.685], [5.766, 5.495, 1.181], [5.482, 4.695, 9.516], [9.674, 7.878, 8.781], [6.707, 2.799, 0.455], [7.43, 7.154, 2.694], [10.002, 3.728, 1.841], [7.513, 9.97, 5.28], [0.103, 5.089, 10.021], [9.131, 2.93, 9.774], [2.442, 4.932, 9.088], [6.844, 1.273, 8.612], [5.08, 2.324, 5.209], [7.04, 9.172, 8.045], [10.477, 6.22, 3.227], [7.913, 5.108, 4.386], [4.167, 0.435, 0.431], [4.255, 3.731, 7.327], [2.754, 0.576, 3.947], [3.042, 3.367, 3.315], [7.367, 2.073, 3.708], [0.791, 6.586, 6.354], [9.241, 5.521, 7.366], [5.454, 0.711, 2.487], [1.774, 4.944, 1.633], [0.299, 8.86, 1.795], [3.438, 8.101, 6.224], [0.332, 4.071, 4.41], [4.26, 3.488, 1.003], [1.382, 1.529, 8.894], [3.853, 1.548, 8.547], [1.348, 7.254, 10.125], [2.735, 8.917, 1.973], [4.574, 9.465, 4.052], [6.845, 10.356, 0.234], [6.664, 7.454, 10.256], [4.46, 7.031, 3.077], [9.671, 1.532, 7.292], [8.779, 7.872, 0.805], [6.243, 7.652, 5.635], [9.039, 3.393, 5.711], [10.616, 1.364, 3.922], [1.621, 0.988, 1.719], [1.663, 8.784, 4.562], [5.25, 8.899, 1.534], [5.289, 4.537, 3.602], [7.066, 1.501, 6.132], [8.987, 0.991, 1.367], [2.822, 5.732, 4.605], [9.721, 9.616, 3.731], [1.134, 0.553, 6.14], [9.696, 9.672, 6.77], [0.414, 3.707, 7.437], [5.135, 6.594, 7.961], [6.91, 3.682, 7.398], [1.396, 9.915, 10.088], [9.077, 10.588, 9.255]], "Si": [[5.686, 4.041, 0.334], [4.16, 8.592, 2.725], [5.497, 10.45, 1.118]], "Zr": [[2.33, 3.176, 8.152], [5.999, 0.442, 4.534], [0.209, 6.431, 8.395], [5.28, 8.44, 7.098], [4.804, 6.908, 9.948], [9.166, 2.144, 2.842], [9.045, 3.525, 7.819], [6.246, 6.378, 4.17], [3.337, 1.673, 2.253]]}}, "run_times": ["melt and quench on the learned potential PET-MAD-S 1.6 (with VASP's single points, to correct its pressure), 6 runs (98 atoms): 6,102 to 6,523 s each on 4 vCPUs (AMD EPYC).", "r²SCAN+rVV10 relaxation in VASP, 6 runs (98 atoms): 228 to 1,236 s each on 16 vCPUs (AMD EPYC, Intel Xeon).", "r²SCAN response to a field in VASP, 4 runs (98 atoms): 1,321 to 3,057 s each on 16 vCPUs (AMD EPYC).", "r²SCAN+rVV10 force constants in VASP, 4 runs (98 atoms): 581 to 715 s each on 16 vCPUs (AMD EPYC).", "r²SCAN+rVV10 elastic constants in VASP, 5 runs (98 atoms): 765 to 1,216 s each on 16 vCPUs (AMD EPYC).", "HSE06 levels in VASP, 4 runs (98 atoms): 212 to 237 s each on 16 vCPUs (AMD EPYC, Intel Xeon).", "r²SCAN optical spectrum in VASP, 4 runs (98 atoms): 658 to 880 s each on 16 vCPUs (AMD EPYC).", "r²SCAN+rVV10 elastic constants in VASP, with no result: 1,019 s on 16 vCPUs (AMD EPYC)."]}